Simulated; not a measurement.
{"formula": "Th2Ag", "space_group": "I4/mcm", "property": "surface energy and work function", "of": {"face": "(1 0 1)", "termination": "Th, with Ag at 0.44 Å beneath it as cut"}, "method": {"name": "r²SCAN on a slab", "program": "dft", "known_error": "In our r²SCAN tests, work functions were 0.2 eV too low on average and up to 0.7 (37 faces of 16 crystals), and five elements' mean surface energies within 21% of measurement; compounds' are untested."}, "notes": ["The surface stress is rough: in our test on one face of a metal, it went from 0.8 to 1.9 N/m with the mesh and the thickness.", "The cut breaks 19.2 Th–Th (3.33 to 3.74 Å), 11.0 Th–Ag (3.23 Å) and 2.7 Ag–Ag (2.90 Å) bonds per nm², for the two new faces together.", "The slab is bare and stoichiometric. A learned potential (PET-OMat) chose its cut and starting positions, from which r²SCAN relaxed it. A reconstruction may have been missed, and no other thickness was tried.", "The values leave out spin–orbit coupling."], "structure": {"cell": {"a": 7.612, "c": 5.803}, "sites": [["Th", "8h", 0.1546, 0.6546, 0], ["Ag", "4a", 0, 0, 0.25]], "relaxed_in": "r²SCAN", "starting_structure": "a measured one from the Crystallography Open Database", "slab": {"atoms": 18, "thickness_A": 13.8, "surface_cell": {"a": 6.11, "b": 6.11, "gamma": 77.0}}}, "values": {"surface_energy_J_per_m2": 1.26, "work_function_eV": 3.25, "tensile_surface_stress_averaged_over_directions_N_per_m": 1.4, "outer_atoms_move_out_from_slab_middle_A": {"Th": -0.21}}, "ground_state": {"method": "r²SCAN", "program": "dft", "energy_above_hull_meV_per_atom": 16, "magnetic_order": "none"}, "run_times": {"this_property": ["The learned potential PET-OMat, first guess at the structure, which DFT may not use (6 atoms): 6 s on 4 vCPUs (AMD EPYC).", "The learned potential PET-OMat, screening and relaxations of candidate slabs, 3 runs (at most 112 atoms): from 24 s (1 face) to 2.5 min (13 faces) on 16 vCPUs, summing to 3.4 min.", "r²SCAN relaxation in a fixed cell, 5 runs (cell with vacuum): from 41 s (18 atoms, 49 k-points, 5 steps) to 3.2 min (36 atoms, 24 k-points, 6 steps) on 16 vCPUs (AMD EPYC), summing to 7.4 min.", "r²SCAN single point, 7 runs: from 36 s (18 atoms, 100 k-points, cell with vacuum) to 3.5 min (36 atoms, 54 k-points, cell with vacuum) on 16 vCPUs (AMD EPYC), summing to 9.7 min.", "r²SCAN single point, 3 runs (6 atoms): from 65 s (1,215 k-points) to 98 s (1,242 k-points) on 4 vCPUs (AMD EPYC), summing to 3.8 min.", "Together these used 5.7 vCPU-hours.", "These runs were for 5 cuts of its faces together."]}}